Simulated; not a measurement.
{"formula": "ScNb2O6", "space_group": "P2_1/c", "property": "lattice thermal conductivity", "of": {"temperature_K": 300}, "method": {"name": "harmonic phonons by finite displacements in r²SCAN", "program": "Our DFT code for the forces and phonopy 4.13 for the interpolation, with our own scripts for the force constants and sums", "known_error": "In our tests of r²SCAN, 11 of 136 crystals with a measured structure had an imaginary mode, and in 7 crystals whose lowest mode was at 20i to 73i cm⁻¹, VASP's lay within 9 cm⁻¹ of it."}, "notes": ["The electrons are smeared by 0.15 eV, which weakens any anomaly that comes from the Fermi surface.", "The k-points can move a metal's low modes far: in our tests a denser mesh raised one by half in one metal, and made a large imaginary one real in another.", "The spectrum is that of this magnetic state, and weak moments that the real metal lacks could hide an instability.", "Wavevectors q are in the reciprocal axes of the conventional cell.", "The remaining notes are on the crystal's structure and ground state.", "Without a U, r²SCAN can turn an insulating oxide or halide with moments into a metal.", "r²SCAN can give a metal moments that are too large, or that the real one lacks, and can choose the wrong order."], "caution": "Some of these results are doubtful; see the notes after them.", "values": {"conductivity_W_per_m_K": null}, "structure": {"cell": {"a": 7.879, "b": 4.77, "c": 5.701, "beta": 94.07}, "sites": [["Sc", "2a", 0, 0, 0], ["Nb", "4e", 0.3274, 0.0049, 0.3434], ["O", "4e", 0.1099, 0.1883, 0.3058], ["O", "4e", 0.244, 0.7057, 0.5552], ["O", "4e", 0.4377, 0.1971, 0.6391]], "relaxed_in": "r²SCAN", "starting_structure": "a calculated one from the Open Quantum Materials Database"}, "ground_state": {"method": "r²SCAN", "program": "our DFT code", "energy_above_hull_meV_per_atom": 46, "magnetic_order": "ferromagnetic", "kind_of_order_is_decided_in_this_method": false}, "notes_on_the_results": {"notes": ["No conductivity was calculated, since the Boltzmann equation needs every phonon to be real.", "The imaginary modes weren't calculated again with more k-points, although too few can make one where the bands are steep.", "There are imaginary modes at 2 of the 8 wavevectors that were calculated. The lowest calculated mode is 164i cm⁻¹ at q = (1/2, 0, 0). It has 40% of its kinetic energy on O, 33% on Nb and 27% on Sc. O moves furthest. So in r²SCAN the crystal would distort at 0 K, but that functional can invent such a mode in a magnetic metal. In our test it gave a stable ferromagnet (hcp Co) a mode of about 250i cm⁻¹ in two codes, where PBEsol has a real one at 266 cm⁻¹.", "The remaining notes are on the crystal's structure and ground state.", "The magnetic order is undecided, since the lowest states are too close to rank with confidence."]}, "run_times": {"this_property": ["Our DFT code, r²SCAN single point, 132 runs (spin-polarised): from 30 s (18 atoms, 192 k-points) to 3.1 min (36 atoms, 96 k-points) on 16 vCPUs, summing to 3.4 h.", "phonopy, phonon spectrum and thermal properties from given force constants (18 atoms): 2 s on 4 vCPUs (AMD EPYC).", "phonopy, phonon density of states from given force constants (18 atoms): 2 s on 4 vCPUs (AMD EPYC).", "Together these used 54 vCPU-hours."]}}